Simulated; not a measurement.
{"formula": "La3RuBi", "space_group": "Pm", "property": "Mössbauer parameters", "of": {"nucleus": "99Ru"}, "method": {"name": "r²SCAN+rVV10", "program": "dft", "known_error": "In our tests its isomer shifts missed 11 measured ones by 0.06 mm/s on average, of a range of 1.9."}, "notes": ["The parameters are for atoms at rest. Velocities are for the γ ray of 89.4 keV. The coupling is eQVzz, for the excited level's tabulated quadrupole moment Q of +231 mb (Stone, IAEA, INDC(NDS)-0833, 2021). A site's number counts its element's sites in the structure's order.", "The hyperfine field rests on the calculated magnetic order, leaves out its orbital and dipolar parts, which can be as large, and isn't given as a value. In our tests on two oxides, with parallel spins, it was 0.9 and 2.9 times the measured one.", "The isomer shift is against Ru metal, from the density at the nucleus by a straight line that is fitted to the measured shifts of 11 sites. Four of those are complex ions, which we calculated in salts of our own choice. We haven't compared this nucleus's calculated couplings with measured ones.", "Spin–orbit coupling is left out, which can move the gradients at and beside Bi. In our tests it moved some heavy elements' by next to nothing, and Bi's in Bi₂Se₃ by over half.", "The gradients are those of the magnetic state, whose order, uneven filling of the orbitals or slight distortion can give a site a gradient or an asymmetry that the structure's symmetry forbids.", "The remaining notes are on the crystal's structure and ground state.", "r²SCAN+rVV10 can give a metal moments that are too large, or that the real one lacks, and can choose the wrong order."], "caution": "The crystal's structure or ground state is in some doubt; see the notes after the results.", "values": {"sites": {"Ru1": {"isomer_shift_mm_per_s": 0.0, "quadrupole_coupling_mm_per_s": 1.24, "Vzz_1e21_V_per_m2": 16.0, "asymmetry": 0.41, "Vzz_axis": "along b", "contact_hyperfine_field_T": null}, "Ru2": {"isomer_shift_mm_per_s": 0.09, "quadrupole_coupling_mm_per_s": -0.8, "Vzz_1e21_V_per_m2": -10.3, "asymmetry": 0.15, "Vzz_axis": "at 81° to its shortest bond (to La)", "contact_hyperfine_field_T": null}}, "mean_isomer_shift_mm_per_s": 0.05}, "structure": {"cell": {"a": 8.678, "b": 4.614, "c": 8.856, "beta": 119.72}, "sites": [["La", "1a", 0, 0, 0], ["La", "1a", 0.1972, 0, 0.5684], ["La", "1a", 0.5627, 0, 0.1433], ["La", "1b", 0.329, 0.5, 0.3162], ["La", "1b", 0.5938, 0.5, 0.837], ["La", "1b", 0.7987, 0.5, 0.5768], ["Ru", "1a", 0.4728, 0, 0.4144], ["Ru", "1a", 0.707, 0, 0.7443], ["Bi", "1b", 0.2311, 0.5, 0.8797], ["Bi", "1b", 0.9126, 0.5, 0.2638]], "relaxed_in": "r²SCAN+rVV10", "starting_structure": "a calculated one from the Alexandria database"}, "ground_state": {"method": "r²SCAN+rVV10", "program": "dft", "energy_above_hull_meV_per_atom": 60, "magnetic_order": "antiferromagnetic"}, "notes_on_the_results": {"notes": ["At Ru1 the calculation gives a contact hyperfine field of size 2.9 T.", "At Ru2 the calculation gives a contact hyperfine field of size 1.9 T.", "By Löwdin's projections, Ru1's d orbitals hold 7.43 electrons, and dxy + dx²−y² − (dxz + dyz)/2 − dz² is +0.04, with z along the axis of Vzz; Ru2's d orbitals hold 7.46 electrons, and dxy + dx²−y² − (dxz + dyz)/2 − dz² is −0.08, with z along the axis of Vzz. These counts move charge from anions to cations, so they compare only between sites with like neighbours, and to about 0.03 electron. A positive imbalance makes Vzz more positive, but uneven p orbitals, which aren't counted, often outweigh it.", "The remaining notes are on the crystal's structure and ground state.", "The crystal lies 60 meV per atom above another structure of this formula, one built by analogy with a form of La₃RuSb, in space group Pnma."]}, "run_times": {"this_property": ["r²SCAN+rVV10 single point with electric field gradients, 2 runs (20 atoms, spin-polarised): 14 min (144 k-points) and 18 min (300 k-points) on 16 vCPUs (Intel Xeon).", "r²SCAN+rVV10 single point (20 atoms, 144 k-points, spin-polarised): 9.3 min on 16 vCPUs (Intel Xeon).", "Together these used 11 vCPU-hours."]}}